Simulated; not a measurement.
{"series": "A film of wurtzite AlN (0001), 8 cation planes thick, at the polar bulk's lattice, between Ti-ended TiN(111) electrodes", "what_changes": "the amount of N at the top face", "about": "These values are gathered from the members' own records, and the series may have further members that aren't given here. A pair of members is compared in the methods that have both. The methods disagree on it if two put it in opposite orders, each by more than any stated margin, and it's otherwise too close to tell if one is within that margin. Signs are counted likewise. A percentage is null where the mean size is within the margin. Agreement between methods doesn't show that they're right.", "quantities": [{"quantity": "the electron barrier at the top electrode, with the polarisation pointing towards it, with HSE06's band edges, in eV", "methods_and_checks": ["Each is a shorted, periodic stack at 0 K, relaxed in r²SCAN+rVV10 in VASP from one domain, with interfaces that the learned potential PET-MAD proposed. The other methods are single points on that structure. The electrodes are strained onto the film, by amounts and in cells that can differ between members. An alloy is one ordered arrangement. A stack with an electrode of pure Fe, Co or Ni has collinear spin, and any other has no spin, even if it's magnetic. A barrier is the distance from the Fermi level to the film's band edge, extrapolated to its outermost cations along the straight line of the electrostatic potential at its middle's atoms, whose slope is the field. In a polar (001) fluorite that line is fitted with a tail from each face, which falls to 31% a plane, so its field is the one that the middle would have without the faces' distortions. The values with HSE06's edges are r²SCAN+rVV10's, moved by HSE06's shift of the edge in the film's bulk, so for one bulk their changes are r²SCAN+rVV10's own. These ideal interfaces miss our marks against measured ones, which are rough, oxidised and full of defects. Our 52 barriers with HSE06's edges are a mean of 0.6 eV (28%) off, counting three that we couldn't calculate as wholly wrong, and their changes between electrodes 0.47 eV (94%), with 71% of signs right. In GaN the Fermi level always came out too near the valence band, by up to 1.2 eV. In our own tests, HSE06 in the whole stack differed from its edges alone by a mean of 0.15 eV, and by up to 0.7 (25%). An electrode twice as thick moved two stacks' barriers by up to 0.07 eV (3%), and Quantum ESPRESSO matched VASP's PBEsol barriers to a mean of 0.01 eV (under 1%). Faces of nearly the same energy can have very different barriers, and the search can miss a lower one. Between HfO₂, Hf₀.₅Zr₀.₅O₂ and ZrO₂ on one electrode, beyond the usual shift between those films, 30% of the barriers differed by over 0.25 eV (14% of their mean), and the worst by 2.5 eV, which can reverse the change on switching. So such a difference may come from the face that was found, and not from the film or electrode."], "members": [{"member": "1/3 N removed for each outermost cation", "note": "The film is reconstructed at the face that the polarisation points towards, which can move a barrier by several tenths of an eV. It has doubts on spin.", "HSE06's edges on r²SCAN+rVV10's line-up": 2.0}, {"member": "no change", "note": "The film is reconstructed at the face that the polarisation points towards, which can move a barrier by several tenths of an eV. It has doubts on spin.", "HSE06's edges on r²SCAN+rVV10's line-up": 2.59}, {"member": "1/3 N added for each outermost cation", "note": "The film is reconstructed at the face that the polarisation points towards, which can move a barrier by several tenths of an eV. It has doubts on spin.", "HSE06's edges on r²SCAN+rVV10's line-up": 3.11}, {"member": "2/3 N added for each outermost cation", "note": "The film is reconstructed at the face that the polarisation points towards, which can move a barrier by several tenths of an eV. It has doubts on a distorted electrode and spin.", "HSE06's edges on r²SCAN+rVV10's line-up": 3.05}, {"member": "1 N added for each outermost cation", "note": "The film is reconstructed at the face that the polarisation points towards, which can move a barrier by several tenths of an eV. It has doubts on a distorted electrode and spin.", "HSE06's edges on r²SCAN+rVV10's line-up": 3.19}]}, {"quantity": "the electron barrier at the top electrode, with the polarisation pointing towards it, in eV", "methods_and_checks": ["Each is a shorted, periodic stack at 0 K, relaxed in r²SCAN+rVV10 in VASP from one domain, with interfaces that the learned potential PET-MAD proposed. The other methods are single points on that structure. The electrodes are strained onto the film, by amounts and in cells that can differ between members. An alloy is one ordered arrangement. A stack with an electrode of pure Fe, Co or Ni has collinear spin, and any other has no spin, even if it's magnetic. A barrier is the distance from the Fermi level to the film's band edge, extrapolated to its outermost cations along the straight line of the electrostatic potential at its middle's atoms, whose slope is the field. In a polar (001) fluorite that line is fitted with a tail from each face, which falls to 31% a plane, so its field is the one that the middle would have without the faces' distortions. These ideal interfaces miss our marks against measured ones, which are rough, oxidised and full of defects. Our 52 barriers with HSE06's edges are a mean of 0.6 eV (28%) off, counting three that we couldn't calculate as wholly wrong, and their changes between electrodes 0.47 eV (94%), with 71% of signs right. In GaN the Fermi level always came out too near the valence band, by up to 1.2 eV. In our own tests, HSE06 in the whole stack differed from its edges alone by a mean of 0.15 eV, and by up to 0.7 (25%). An electrode twice as thick moved two stacks' barriers by up to 0.07 eV (3%), and Quantum ESPRESSO matched VASP's PBEsol barriers to a mean of 0.01 eV (under 1%). Faces of nearly the same energy can have very different barriers, and the search can miss a lower one. Between HfO₂, Hf₀.₅Zr₀.₅O₂ and ZrO₂ on one electrode, beyond the usual shift between those films, 30% of the barriers differed by over 0.25 eV (14% of their mean), and the worst by 2.5 eV, which can reverse the change on switching. So such a difference may come from the face that was found, and not from the film or electrode."], "members": [{"member": "1/3 N removed for each outermost cation", "note": "The film is reconstructed at the face that the polarisation points towards, which can move a barrier by several tenths of an eV. It has doubts on spin.", "r²SCAN+rVV10": 1.91, "PBEsol": 1.5, "LDA": 1.58, "RPBE": 1.61, "TASK": 2.63}, {"member": "no change", "note": "The film is reconstructed at the face that the polarisation points towards, which can move a barrier by several tenths of an eV. It has doubts on spin.", "r²SCAN+rVV10": 2.5, "PBEsol": 2.1, "LDA": 2.19, "RPBE": 2.18, "TASK": 3.27}, {"member": "1/3 N added for each outermost cation", "note": "The film is reconstructed at the face that the polarisation points towards, which can move a barrier by several tenths of an eV. It has doubts on spin.", "r²SCAN+rVV10": 3.01, "PBEsol": 2.61, "LDA": 2.71, "RPBE": 2.68, "TASK": 3.75}, {"member": "2/3 N added for each outermost cation", "note": "The film is reconstructed at the face that the polarisation points towards, which can move a barrier by several tenths of an eV. It has doubts on a distorted electrode and spin.", "r²SCAN+rVV10": 2.96, "PBEsol": 2.57, "LDA": 2.69, "RPBE": 2.63, "TASK": 3.7}, {"member": "1 N added for each outermost cation", "note": "The film is reconstructed at the face that the polarisation points towards, which can move a barrier by several tenths of an eV. It has doubts on a distorted electrode and spin.", "r²SCAN+rVV10": 3.1, "PBEsol": 2.71, "LDA": 2.84, "RPBE": 2.75, "TASK": 3.86}], "agreement": {"margin": 0.05, "all methods": {"on_each_member's_sign": {"agree": 5, "disagree": 0}, "on_each_pair's_order": {"agree": 9, "disagree": 0, "too_close_to_tell": 1}}, "PBEsol against r²SCAN+rVV10": {"on_each_member's_sign": {"agree": 5, "disagree": 0}, "on_each_pair's_order": {"agree": 9, "disagree": 0, "too_close_to_tell": 1}, "mean_difference": -0.398, "mean_absolute_difference_as_percent_of_the_mean_size": 14.8, "mean_absolute_difference_in_changes_between_members_as_percent_of_their_mean_size": 1.7}, "LDA against r²SCAN+rVV10": {"on_each_member's_sign": {"agree": 5, "disagree": 0}, "on_each_pair's_order": {"agree": 9, "disagree": 0, "too_close_to_tell": 1}, "mean_difference": -0.294, "mean_absolute_difference_as_percent_of_the_mean_size": 10.9, "mean_absolute_difference_in_changes_between_members_as_percent_of_their_mean_size": 6.2}, "RPBE against r²SCAN+rVV10": {"on_each_member's_sign": {"agree": 5, "disagree": 0}, "on_each_pair's_order": {"agree": 9, "disagree": 0, "too_close_to_tell": 1}, "mean_difference": -0.326, "mean_absolute_difference_as_percent_of_the_mean_size": 12.1, "mean_absolute_difference_in_changes_between_members_as_percent_of_their_mean_size": 3.8}, "TASK against r²SCAN+rVV10": {"on_each_member's_sign": {"agree": 5, "disagree": 0}, "on_each_pair's_order": {"agree": 9, "disagree": 0, "too_close_to_tell": 1}, "mean_difference": 0.746, "mean_absolute_difference_as_percent_of_the_mean_size": 27.7, "mean_absolute_difference_in_changes_between_members_as_percent_of_their_mean_size": 4.2}}}, {"quantity": "the electron barrier at the top electrode, with the polarisation pointing away from it, with HSE06's band edges, in eV", "methods_and_checks": ["Each is a shorted, periodic stack at 0 K, relaxed in r²SCAN+rVV10 in VASP from one domain, with interfaces that the learned potential PET-MAD proposed. The other methods are single points on that structure. The electrodes are strained onto the film, by amounts and in cells that can differ between members. An alloy is one ordered arrangement. A stack with an electrode of pure Fe, Co or Ni has collinear spin, and any other has no spin, even if it's magnetic. A barrier is the distance from the Fermi level to the film's band edge, extrapolated to its outermost cations along the straight line of the electrostatic potential at its middle's atoms, whose slope is the field. In a polar (001) fluorite that line is fitted with a tail from each face, which falls to 31% a plane, so its field is the one that the middle would have without the faces' distortions. The values with HSE06's edges are r²SCAN+rVV10's, moved by HSE06's shift of the edge in the film's bulk, so for one bulk their changes are r²SCAN+rVV10's own. These ideal interfaces miss our marks against measured ones, which are rough, oxidised and full of defects. Our 52 barriers with HSE06's edges are a mean of 0.6 eV (28%) off, counting three that we couldn't calculate as wholly wrong, and their changes between electrodes 0.47 eV (94%), with 71% of signs right. In GaN the Fermi level always came out too near the valence band, by up to 1.2 eV. In our own tests, HSE06 in the whole stack differed from its edges alone by a mean of 0.15 eV, and by up to 0.7 (25%). An electrode twice as thick moved two stacks' barriers by up to 0.07 eV (3%), and Quantum ESPRESSO matched VASP's PBEsol barriers to a mean of 0.01 eV (under 1%). Faces of nearly the same energy can have very different barriers, and the search can miss a lower one. Between HfO₂, Hf₀.₅Zr₀.₅O₂ and ZrO₂ on one electrode, beyond the usual shift between those films, 30% of the barriers differed by over 0.25 eV (14% of their mean), and the worst by 2.5 eV, which can reverse the change on switching. So such a difference may come from the face that was found, and not from the film or electrode."], "members": [{"member": "1/3 N removed for each outermost cation", "note": "The film is reconstructed at the face that the polarisation points towards, which can move a barrier by several tenths of an eV. It has doubts on spin.", "HSE06's edges on r²SCAN+rVV10's line-up": 1.3}, {"member": "no change", "note": "The film is reconstructed at the face that the polarisation points towards, which can move a barrier by several tenths of an eV. It has doubts on spin.", "HSE06's edges on r²SCAN+rVV10's line-up": 2.23}, {"member": "1/3 N added for each outermost cation", "note": "The film is reconstructed at the face that the polarisation points towards, which can move a barrier by several tenths of an eV. It has doubts on spin.", "HSE06's edges on r²SCAN+rVV10's line-up": 3.07}, {"member": "2/3 N added for each outermost cation", "note": "The film is reconstructed at the face that the polarisation points towards, which can move a barrier by several tenths of an eV. It has doubts on a distorted electrode and spin.", "HSE06's edges on r²SCAN+rVV10's line-up": 3.23}, {"member": "1 N added for each outermost cation", "note": "The film is reconstructed at the face that the polarisation points towards, which can move a barrier by several tenths of an eV. It has doubts on a distorted electrode and spin.", "HSE06's edges on r²SCAN+rVV10's line-up": 3.94}]}, {"quantity": "the electron barrier at the top electrode, with the polarisation pointing away from it, in eV", "methods_and_checks": ["Each is a shorted, periodic stack at 0 K, relaxed in r²SCAN+rVV10 in VASP from one domain, with interfaces that the learned potential PET-MAD proposed. The other methods are single points on that structure. The electrodes are strained onto the film, by amounts and in cells that can differ between members. An alloy is one ordered arrangement. A stack with an electrode of pure Fe, Co or Ni has collinear spin, and any other has no spin, even if it's magnetic. A barrier is the distance from the Fermi level to the film's band edge, extrapolated to its outermost cations along the straight line of the electrostatic potential at its middle's atoms, whose slope is the field. In a polar (001) fluorite that line is fitted with a tail from each face, which falls to 31% a plane, so its field is the one that the middle would have without the faces' distortions. These ideal interfaces miss our marks against measured ones, which are rough, oxidised and full of defects. Our 52 barriers with HSE06's edges are a mean of 0.6 eV (28%) off, counting three that we couldn't calculate as wholly wrong, and their changes between electrodes 0.47 eV (94%), with 71% of signs right. In GaN the Fermi level always came out too near the valence band, by up to 1.2 eV. In our own tests, HSE06 in the whole stack differed from its edges alone by a mean of 0.15 eV, and by up to 0.7 (25%). An electrode twice as thick moved two stacks' barriers by up to 0.07 eV (3%), and Quantum ESPRESSO matched VASP's PBEsol barriers to a mean of 0.01 eV (under 1%). Faces of nearly the same energy can have very different barriers, and the search can miss a lower one. Between HfO₂, Hf₀.₅Zr₀.₅O₂ and ZrO₂ on one electrode, beyond the usual shift between those films, 30% of the barriers differed by over 0.25 eV (14% of their mean), and the worst by 2.5 eV, which can reverse the change on switching. So such a difference may come from the face that was found, and not from the film or electrode."], "members": [{"member": "1/3 N removed for each outermost cation", "note": "The film is reconstructed at the face that the polarisation points towards, which can move a barrier by several tenths of an eV. It has doubts on spin.", "r²SCAN+rVV10": 1.21, "PBEsol": 0.87, "LDA": 0.95, "RPBE": 0.95, "TASK": 1.84}, {"member": "no change", "note": "The film is reconstructed at the face that the polarisation points towards, which can move a barrier by several tenths of an eV. It has doubts on spin.", "r²SCAN+rVV10": 2.13, "PBEsol": 1.83, "LDA": 1.95, "RPBE": 1.87, "TASK": 2.75}, {"member": "1/3 N added for each outermost cation", "note": "The film is reconstructed at the face that the polarisation points towards, which can move a barrier by several tenths of an eV. It has doubts on spin.", "r²SCAN+rVV10": 2.97, "PBEsol": 2.54, "LDA": 2.66, "RPBE": 2.6, "TASK": 3.71}, {"member": "2/3 N added for each outermost cation", "note": "The film is reconstructed at the face that the polarisation points towards, which can move a barrier by several tenths of an eV. It has doubts on a distorted electrode and spin.", "r²SCAN+rVV10": 3.14, "PBEsol": 2.68, "LDA": 2.8, "RPBE": 2.75, "TASK": 3.93}, {"member": "1 N added for each outermost cation", "note": "The film is reconstructed at the face that the polarisation points towards, which can move a barrier by several tenths of an eV. It has doubts on a distorted electrode and spin.", "r²SCAN+rVV10": 3.84, "PBEsol": 3.35, "LDA": 3.49, "RPBE": 3.43, "TASK": 4.68}], "agreement": {"margin": 0.05, "all methods": {"on_each_member's_sign": {"agree": 5, "disagree": 0}, "on_each_pair's_order": {"agree": 10, "disagree": 0}}, "PBEsol against r²SCAN+rVV10": {"on_each_member's_sign": {"agree": 5, "disagree": 0}, "on_each_pair's_order": {"agree": 10, "disagree": 0}, "mean_difference": -0.404, "mean_absolute_difference_as_percent_of_the_mean_size": 15.2, "mean_absolute_difference_in_changes_between_members_as_percent_of_their_mean_size": 8.0}, "LDA against r²SCAN+rVV10": {"on_each_member's_sign": {"agree": 5, "disagree": 0}, "on_each_pair's_order": {"agree": 10, "disagree": 0}, "mean_difference": -0.288, "mean_absolute_difference_as_percent_of_the_mean_size": 10.8, "mean_absolute_difference_in_changes_between_members_as_percent_of_their_mean_size": 6.7}, "RPBE against r²SCAN+rVV10": {"on_each_member's_sign": {"agree": 5, "disagree": 0}, "on_each_pair's_order": {"agree": 10, "disagree": 0}, "mean_difference": -0.338, "mean_absolute_difference_as_percent_of_the_mean_size": 12.7, "mean_absolute_difference_in_changes_between_members_as_percent_of_their_mean_size": 6.9}, "TASK against r²SCAN+rVV10": {"on_each_member's_sign": {"agree": 5, "disagree": 0}, "on_each_pair's_order": {"agree": 10, "disagree": 0}, "mean_difference": 0.724, "mean_absolute_difference_as_percent_of_the_mean_size": 27.2, "mean_absolute_difference_in_changes_between_members_as_percent_of_their_mean_size": 9.6}}}, {"quantity": "the upward polarisation in the film's middle, as a share of the bulk's at the same strain, after relaxing from the upward state", "methods_and_checks": ["Each is a shorted, periodic stack at 0 K, relaxed in r²SCAN+rVV10 in VASP from one domain, with interfaces that the learned potential PET-MAD proposed. The other methods are single points on that structure. The electrodes are strained onto the film, by amounts and in cells that can differ between members. An alloy is one ordered arrangement. A stack with an electrode of pure Fe, Co or Ni has collinear spin, and any other has no spin, even if it's magnetic. The barriers' changes on switching also miss our mark. Eight are a mean of 0.7 eV (130%) from measured ones, which is worse than guessing no change. SrRuO₃'s screening length on BaTiO₃ is 2.1 and 3.4 times two measured ones. An electrode twice as thick moved two stacks' changes by 0.05 eV (14 and 10%). Faces of nearly the same energy can have very different barriers, and the search can miss a lower one. Between HfO₂, Hf₀.₅Zr₀.₅O₂ and ZrO₂ on one electrode, beyond the usual shift between those films, 30% of the barriers differed by over 0.25 eV (14% of their mean), and the worst by 2.5 eV, which can reverse the change on switching. So such a difference may come from the face that was found, and not from the film or electrode."], "members": [{"member": "1/3 N removed for each outermost cation", "note": "The film is reconstructed at the face that the polarisation points towards, which can move a barrier by several tenths of an eV. It has doubts on spin.", "r²SCAN+rVV10": 1.0}, {"member": "no change", "note": "The film is reconstructed at the face that the polarisation points towards, which can move a barrier by several tenths of an eV. It has doubts on spin.", "r²SCAN+rVV10": 1.01}, {"member": "1/3 N added for each outermost cation", "note": "The film is reconstructed at the face that the polarisation points towards, which can move a barrier by several tenths of an eV. It has doubts on spin.", "r²SCAN+rVV10": 1.02}, {"member": "2/3 N added for each outermost cation", "note": "The film is reconstructed at the face that the polarisation points towards, which can move a barrier by several tenths of an eV. It has doubts on a distorted electrode and spin.", "r²SCAN+rVV10": 1.02}, {"member": "1 N added for each outermost cation", "note": "The film is reconstructed at the face that the polarisation points towards, which can move a barrier by several tenths of an eV. It has doubts on a distorted electrode and spin.", "r²SCAN+rVV10": 1.02}]}, {"quantity": "the downward polarisation in the film's middle, as a share of the bulk's at the same strain, after relaxing from the downward state", "methods_and_checks": ["Each is a shorted, periodic stack at 0 K, relaxed in r²SCAN+rVV10 in VASP from one domain, with interfaces that the learned potential PET-MAD proposed. The other methods are single points on that structure. The electrodes are strained onto the film, by amounts and in cells that can differ between members. An alloy is one ordered arrangement. A stack with an electrode of pure Fe, Co or Ni has collinear spin, and any other has no spin, even if it's magnetic. The barriers' changes on switching also miss our mark. Eight are a mean of 0.7 eV (130%) from measured ones, which is worse than guessing no change. SrRuO₃'s screening length on BaTiO₃ is 2.1 and 3.4 times two measured ones. An electrode twice as thick moved two stacks' changes by 0.05 eV (14 and 10%). Faces of nearly the same energy can have very different barriers, and the search can miss a lower one. Between HfO₂, Hf₀.₅Zr₀.₅O₂ and ZrO₂ on one electrode, beyond the usual shift between those films, 30% of the barriers differed by over 0.25 eV (14% of their mean), and the worst by 2.5 eV, which can reverse the change on switching. So such a difference may come from the face that was found, and not from the film or electrode."], "members": [{"member": "1/3 N removed for each outermost cation", "note": "The film is reconstructed at the face that the polarisation points towards, which can move a barrier by several tenths of an eV. It has doubts on spin.", "r²SCAN+rVV10": 1.02}, {"member": "1/3 N added for each outermost cation", "note": "The film is reconstructed at the face that the polarisation points towards, which can move a barrier by several tenths of an eV. It has doubts on spin.", "r²SCAN+rVV10": 0.99}, {"member": "2/3 N added for each outermost cation", "note": "The film is reconstructed at the face that the polarisation points towards, which can move a barrier by several tenths of an eV. It has doubts on a distorted electrode and spin.", "r²SCAN+rVV10": 0.99}, {"member": "1 N added for each outermost cation", "note": "The film is reconstructed at the face that the polarisation points towards, which can move a barrier by several tenths of an eV. It has doubts on a distorted electrode and spin.", "r²SCAN+rVV10": 0.97}]}, {"quantity": "the top electrode's electron barrier with the polarisation pointing away from it, less that with it pointing towards it, in eV", "methods_and_checks": ["Each is a shorted, periodic stack at 0 K, relaxed in r²SCAN+rVV10 in VASP from one domain, with interfaces that the learned potential PET-MAD proposed. The other methods are single points on that structure. The electrodes are strained onto the film, by amounts and in cells that can differ between members. An alloy is one ordered arrangement. A stack with an electrode of pure Fe, Co or Ni has collinear spin, and any other has no spin, even if it's magnetic. A barrier is the distance from the Fermi level to the film's band edge, extrapolated to its outermost cations along the straight line of the electrostatic potential at its middle's atoms, whose slope is the field. In a polar (001) fluorite that line is fitted with a tail from each face, which falls to 31% a plane, so its field is the one that the middle would have without the faces' distortions. A cubic electrode on a perovskite starts from one registry in both polarities, and otherwise each polarity has its own lowest interfaces. A change in their bonding can outweigh the imperfect screening, and reverse the sign. The barriers' changes on switching also miss our mark. Eight are a mean of 0.7 eV (130%) from measured ones, which is worse than guessing no change. SrRuO₃'s screening length on BaTiO₃ is 2.1 and 3.4 times two measured ones. An electrode twice as thick moved two stacks' changes by 0.05 eV (14 and 10%). Faces of nearly the same energy can have very different barriers, and the search can miss a lower one. Between HfO₂, Hf₀.₅Zr₀.₅O₂ and ZrO₂ on one electrode, beyond the usual shift between those films, 30% of the barriers differed by over 0.25 eV (14% of their mean), and the worst by 2.5 eV, which can reverse the change on switching. So such a difference may come from the face that was found, and not from the film or electrode."], "members": [{"member": "1/3 N removed for each outermost cation", "note": "The film is reconstructed at the face that the polarisation points towards, which can move a barrier by several tenths of an eV. It has doubts on spin.", "r²SCAN+rVV10": -0.7, "PBEsol": -0.64, "LDA": -0.64, "RPBE": -0.65, "TASK": -0.79}, {"member": "no change", "note": "The film is reconstructed at the face that the polarisation points towards, which can move a barrier by several tenths of an eV. It has doubts on spin.", "r²SCAN+rVV10": -0.36, "PBEsol": -0.27, "LDA": -0.24, "RPBE": -0.31, "TASK": -0.52}, {"member": "1/3 N added for each outermost cation", "note": "The film is reconstructed at the face that the polarisation points towards, which can move a barrier by several tenths of an eV. It has doubts on spin.", "r²SCAN+rVV10": -0.04, "PBEsol": -0.07, "LDA": -0.05, "RPBE": -0.08, "TASK": -0.03}, {"member": "2/3 N added for each outermost cation", "note": "The film is reconstructed at the face that the polarisation points towards, which can move a barrier by several tenths of an eV. It has doubts on a distorted electrode and spin.", "r²SCAN+rVV10": 0.19, "PBEsol": 0.11, "LDA": 0.11, "RPBE": 0.12, "TASK": 0.24}, {"member": "1 N added for each outermost cation", "note": "The film is reconstructed at the face that the polarisation points towards, which can move a barrier by several tenths of an eV. It has doubts on a distorted electrode and spin.", "r²SCAN+rVV10": 0.75, "PBEsol": 0.64, "LDA": 0.65, "RPBE": 0.68, "TASK": 0.82}], "agreement": {"margin": 0.05, "all methods": {"on_each_member's_sign": {"agree": 4, "disagree": 0, "too_close_to_tell": 1}, "on_each_pair's_order": {"agree": 10, "disagree": 0}}, "PBEsol against r²SCAN+rVV10": {"on_each_member's_sign": {"agree": 4, "disagree": 0, "too_close_to_tell": 1}, "on_each_pair's_order": {"agree": 10, "disagree": 0}, "mean_difference": -0.014, "mean_absolute_difference_as_percent_of_the_mean_size": 18.1, "mean_absolute_difference_in_changes_between_members_as_percent_of_their_mean_size": 15.7}, "LDA against r²SCAN+rVV10": {"on_each_member's_sign": {"agree": 4, "disagree": 0, "too_close_to_tell": 1}, "on_each_pair's_order": {"agree": 10, "disagree": 0}, "mean_difference": -0.002, "mean_absolute_difference_as_percent_of_the_mean_size": 18.1, "mean_absolute_difference_in_changes_between_members_as_percent_of_their_mean_size": 16.8}, "RPBE against r²SCAN+rVV10": {"on_each_member's_sign": {"agree": 4, "disagree": 0, "too_close_to_tell": 1}, "on_each_pair's_order": {"agree": 10, "disagree": 0}, "mean_difference": -0.016, "mean_absolute_difference_as_percent_of_the_mean_size": 13.7, "mean_absolute_difference_in_changes_between_members_as_percent_of_their_mean_size": 10.4}, "TASK against r²SCAN+rVV10": {"on_each_member's_sign": {"agree": 4, "disagree": 0, "too_close_to_tell": 1}, "on_each_pair's_order": {"agree": 10, "disagree": 0}, "mean_difference": -0.024, "mean_absolute_difference_as_percent_of_the_mean_size": 18.6, "mean_absolute_difference_in_changes_between_members_as_percent_of_their_mean_size": 17.4}}}, {"quantity": "the top electrode's effective screening length, in Å", "methods_and_checks": ["Each is a shorted, periodic stack at 0 K, relaxed in r²SCAN+rVV10 in VASP from one domain, with interfaces that the learned potential PET-MAD proposed. The other methods are single points on that structure. The electrodes are strained onto the film, by amounts and in cells that can differ between members. An alloy is one ordered arrangement. A stack with an electrode of pure Fe, Co or Ni has collinear spin, and any other has no spin, even if it's magnetic. A barrier is the distance from the Fermi level to the film's band edge, extrapolated to its outermost cations along the straight line of the electrostatic potential at its middle's atoms, whose slope is the field. In a polar (001) fluorite that line is fitted with a tail from each face, which falls to 31% a plane, so its field is the one that the middle would have without the faces' distortions. The effective screening length is ε₀ times the barrier's change on switching, over the displacement field's. A cubic electrode on a perovskite starts from one registry in both polarities, and otherwise each polarity has its own lowest interfaces. A change in their bonding can outweigh the imperfect screening, and reverse the sign. The barriers' changes on switching also miss our mark. Eight are a mean of 0.7 eV (130%) from measured ones, which is worse than guessing no change. SrRuO₃'s screening length on BaTiO₃ is 2.1 and 3.4 times two measured ones. An electrode twice as thick moved two stacks' changes by 0.05 eV (14 and 10%). Faces of nearly the same energy can have very different barriers, and the search can miss a lower one. Between HfO₂, Hf₀.₅Zr₀.₅O₂ and ZrO₂ on one electrode, beyond the usual shift between those films, 30% of the barriers differed by over 0.25 eV (14% of their mean), and the worst by 2.5 eV, which can reverse the change on switching. So such a difference may come from the face that was found, and not from the film or electrode."], "members": [{"member": "1/3 N removed for each outermost cation", "note": "The film is reconstructed at the face that the polarisation points towards, which can move a barrier by several tenths of an eV. It has doubts on spin.", "r²SCAN+rVV10": -0.022}, {"member": "no change", "note": "The film is reconstructed at the face that the polarisation points towards, which can move a barrier by several tenths of an eV. It has doubts on spin.", "r²SCAN+rVV10": -0.012}, {"member": "1/3 N added for each outermost cation", "note": "The film is reconstructed at the face that the polarisation points towards, which can move a barrier by several tenths of an eV. It has doubts on spin.", "r²SCAN+rVV10": -0.001}, {"member": "2/3 N added for each outermost cation", "note": "The film is reconstructed at the face that the polarisation points towards, which can move a barrier by several tenths of an eV. It has doubts on a distorted electrode and spin.", "r²SCAN+rVV10": 0.006}, {"member": "1 N added for each outermost cation", "note": "The film is reconstructed at the face that the polarisation points towards, which can move a barrier by several tenths of an eV. It has doubts on a distorted electrode and spin.", "r²SCAN+rVV10": 0.025}]}, {"quantity": "the built-in voltage, as the top's electron barrier less the bottom's at no displacement field, in V", "methods_and_checks": ["Each is a shorted, periodic stack at 0 K, relaxed in r²SCAN+rVV10 in VASP from one domain, with interfaces that the learned potential PET-MAD proposed. The other methods are single points on that structure. The electrodes are strained onto the film, by amounts and in cells that can differ between members. An alloy is one ordered arrangement. A stack with an electrode of pure Fe, Co or Ni has collinear spin, and any other has no spin, even if it's magnetic. A barrier is the distance from the Fermi level to the film's band edge, extrapolated to its outermost cations along the straight line of the electrostatic potential at its middle's atoms, whose slope is the field. In a polar (001) fluorite that line is fitted with a tail from each face, which falls to 31% a plane, so its field is the one that the middle would have without the faces' distortions. The four built-in voltages that we checked against measurements were a mean of 1.3 V (about 190%) off, and two had the wrong sign. Faces of nearly the same energy can have very different barriers, and the search can miss a lower one. Between HfO₂, Hf₀.₅Zr₀.₅O₂ and ZrO₂ on one electrode, beyond the usual shift between those films, 30% of the barriers differed by over 0.25 eV (14% of their mean), and the worst by 2.5 eV, which can reverse the change on switching. So such a difference may come from the face that was found, and not from the film or electrode."], "members": [{"member": "1/3 N removed for each outermost cation", "note": "The film is reconstructed at the face that the polarisation points towards, which can move a barrier by several tenths of an eV. It has doubts on spin.", "r²SCAN+rVV10": -0.73, "PBEsol": -0.75, "LDA": -0.78, "RPBE": -0.72, "TASK": -0.74}, {"member": "1/3 N added for each outermost cation", "note": "The film is reconstructed at the face that the polarisation points towards, which can move a barrier by several tenths of an eV. It has doubts on spin.", "r²SCAN+rVV10": 0.68, "PBEsol": 0.62, "LDA": 0.62, "RPBE": 0.62, "TASK": 0.72}, {"member": "2/3 N added for each outermost cation", "note": "The film is reconstructed at the face that the polarisation points towards, which can move a barrier by several tenths of an eV. It has doubts on a distorted electrode and spin.", "r²SCAN+rVV10": 0.72, "PBEsol": 0.66, "LDA": 0.67, "RPBE": 0.66, "TASK": 0.78}, {"member": "1 N added for each outermost cation", "note": "The film is reconstructed at the face that the polarisation points towards, which can move a barrier by several tenths of an eV. It has doubts on a distorted electrode and spin.", "r²SCAN+rVV10": 1.06, "PBEsol": 0.99, "LDA": 1.01, "RPBE": 0.99, "TASK": 1.14}], "agreement": {"margin": 0.05, "all methods": {"on_each_member's_sign": {"agree": 4, "disagree": 0}, "on_each_pair's_order": {"agree": 5, "disagree": 0, "too_close_to_tell": 1}}, "PBEsol against r²SCAN+rVV10": {"on_each_member's_sign": {"agree": 4, "disagree": 0}, "on_each_pair's_order": {"agree": 5, "disagree": 0, "too_close_to_tell": 1}, "mean_difference": -0.0525, "mean_absolute_difference_as_percent_of_the_mean_size": 6.6, "mean_absolute_difference_in_changes_between_members_as_percent_of_their_mean_size": 2.8}, "LDA against r²SCAN+rVV10": {"on_each_member's_sign": {"agree": 4, "disagree": 0}, "on_each_pair's_order": {"agree": 5, "disagree": 0, "too_close_to_tell": 1}, "mean_difference": -0.0525, "mean_absolute_difference_as_percent_of_the_mean_size": 6.6, "mean_absolute_difference_in_changes_between_members_as_percent_of_their_mean_size": 0.6}, "RPBE against r²SCAN+rVV10": {"on_each_member's_sign": {"agree": 4, "disagree": 0}, "on_each_pair's_order": {"agree": 5, "disagree": 0, "too_close_to_tell": 1}, "mean_difference": -0.045, "mean_absolute_difference_as_percent_of_the_mean_size": 6.3, "mean_absolute_difference_in_changes_between_members_as_percent_of_their_mean_size": 4.4}, "TASK against r²SCAN+rVV10": {"on_each_member's_sign": {"agree": 4, "disagree": 0}, "on_each_pair's_order": {"agree": 5, "disagree": 0, "too_close_to_tell": 1}, "mean_difference": 0.0425, "mean_absolute_difference_as_percent_of_the_mean_size": 6.0, "mean_absolute_difference_in_changes_between_members_as_percent_of_their_mean_size": 5.4}}}, {"quantity": "the energy polarised upwards less downwards, in J/m²", "methods_and_checks": ["Each is a shorted, periodic stack at 0 K, relaxed in r²SCAN+rVV10 in VASP from one domain, with interfaces that the learned potential PET-MAD proposed. The other methods are single points on that structure. The electrodes are strained onto the film, by amounts and in cells that can differ between members. An alloy is one ordered arrangement. A stack with an electrode of pure Fe, Co or Ni has collinear spin, and any other has no spin, even if it's magnetic. These energies have no measured values to be checked against. Faces of nearly the same energy can have very different barriers, and the search can miss a lower one. Between HfO₂, Hf₀.₅Zr₀.₅O₂ and ZrO₂ on one electrode, beyond the usual shift between those films, 30% of the barriers differed by over 0.25 eV (14% of their mean), and the worst by 2.5 eV, which can reverse the change on switching. So such a difference may come from the face that was found, and not from the film or electrode."], "members": [{"member": "1/3 N removed for each outermost cation", "note": "The film is reconstructed at the face that the polarisation points towards, which can move a barrier by several tenths of an eV. It has doubts on spin.", "r²SCAN+rVV10": 0.12, "PBEsol": 0.14, "LDA": 0.16, "RPBE": -0.04}, {"member": "1/3 N added for each outermost cation", "note": "The film is reconstructed at the face that the polarisation points towards, which can move a barrier by several tenths of an eV. It has doubts on spin.", "r²SCAN+rVV10": -1.59, "PBEsol": -1.68, "LDA": -1.71, "RPBE": -1.78}, {"member": "2/3 N added for each outermost cation", "note": "The film is reconstructed at the face that the polarisation points towards, which can move a barrier by several tenths of an eV. It has doubts on a distorted electrode and spin.", "r²SCAN+rVV10": -3.34, "PBEsol": -3.32, "LDA": -3.69, "RPBE": -2.53}, {"member": "1 N added for each outermost cation", "note": "The film is reconstructed at the face that the polarisation points towards, which can move a barrier by several tenths of an eV. It has doubts on a distorted electrode and spin.", "r²SCAN+rVV10": -4.13, "PBEsol": -4.4, "LDA": -4.8, "RPBE": -3.51}], "agreement": {"margin": 0.03, "all methods": {"on_each_member's_sign": {"agree": 3, "disagree": 1}, "on_each_pair's_order": {"agree": 6, "disagree": 0}}, "PBEsol against r²SCAN+rVV10": {"on_each_member's_sign": {"agree": 4, "disagree": 0}, "on_each_pair's_order": {"agree": 6, "disagree": 0}, "mean_difference": -0.08, "mean_absolute_difference_as_percent_of_the_mean_size": 4.4, "mean_absolute_difference_in_changes_between_members_as_percent_of_their_mean_size": 6.8}, "LDA against r²SCAN+rVV10": {"on_each_member's_sign": {"agree": 4, "disagree": 0}, "on_each_pair's_order": {"agree": 6, "disagree": 0}, "mean_difference": -0.275, "mean_absolute_difference_as_percent_of_the_mean_size": 12.9, "mean_absolute_difference_in_changes_between_members_as_percent_of_their_mean_size": 16.3}, "RPBE against r²SCAN+rVV10": {"on_each_member's_sign": {"agree": 3, "disagree": 1}, "on_each_pair's_order": {"agree": 6, "disagree": 0}, "mean_difference": 0.27, "mean_absolute_difference_as_percent_of_the_mean_size": 19.4, "mean_absolute_difference_in_changes_between_members_as_percent_of_their_mean_size": 26.1}}}, {"quantity": "the energy of the change, with the film polarised upwards, in eV for each atom or OH added, removed or replaced, against the gases' molecules", "methods_and_checks": ["Each is a shorted, periodic stack at 0 K, relaxed in r²SCAN+rVV10 in VASP from one domain, with interfaces that the learned potential PET-MAD proposed. The other methods are single points on that structure. The electrodes are strained onto the film, by amounts and in cells that can differ between members. An alloy is one ordered arrangement. A stack with an electrode of pure Fe, Co or Ni has collinear spin, and any other has no spin, even if it's magnetic. These energies have no measured values to be checked against. Faces of nearly the same energy can have very different barriers, and the search can miss a lower one. Between HfO₂, Hf₀.₅Zr₀.₅O₂ and ZrO₂ on one electrode, beyond the usual shift between those films, 30% of the barriers differed by over 0.25 eV (14% of their mean), and the worst by 2.5 eV, which can reverse the change on switching. So such a difference may come from the face that was found, and not from the film or electrode."], "members": [{"member": "1/3 N removed for each outermost cation", "note": "The film is reconstructed at the face that the polarisation points towards, which can move a barrier by several tenths of an eV. It has doubts on spin.", "r²SCAN+rVV10": 4.3, "PBEsol": 3.68, "LDA": 4.13, "RPBE": 3.14}, {"member": "1/3 N added for each outermost cation", "note": "The film is reconstructed at the face that the polarisation points towards, which can move a barrier by several tenths of an eV. It has doubts on spin.", "r²SCAN+rVV10": -2.19, "PBEsol": -1.87, "LDA": -2.23, "RPBE": -1.47}, {"member": "2/3 N added for each outermost cation", "note": "The film is reconstructed at the face that the polarisation points towards, which can move a barrier by several tenths of an eV. It has doubts on a distorted electrode and spin.", "r²SCAN+rVV10": -2.84, "PBEsol": -2.43, "LDA": -2.82, "RPBE": -1.96}, {"member": "1 N added for each outermost cation", "note": "The film is reconstructed at the face that the polarisation points towards, which can move a barrier by several tenths of an eV. It has doubts on a distorted electrode and spin.", "r²SCAN+rVV10": -3.03, "PBEsol": -2.56, "LDA": -2.94, "RPBE": -2.07}], "agreement": {"margin": 0.05, "all methods": {"on_each_member's_sign": {"agree": 4, "disagree": 0}, "on_each_pair's_order": {"agree": 6, "disagree": 0}}, "PBEsol against r²SCAN+rVV10": {"on_each_member's_sign": {"agree": 4, "disagree": 0}, "on_each_pair's_order": {"agree": 6, "disagree": 0}, "mean_difference": 0.145, "mean_absolute_difference_as_percent_of_the_mean_size": 14.7, "mean_absolute_difference_in_changes_between_members_as_percent_of_their_mean_size": 14.8}, "LDA against r²SCAN+rVV10": {"on_each_member's_sign": {"agree": 4, "disagree": 0}, "on_each_pair's_order": {"agree": 6, "disagree": 0}, "mean_difference": -0.025, "mean_absolute_difference_as_percent_of_the_mean_size": 2.6, "mean_absolute_difference_in_changes_between_members_as_percent_of_their_mean_size": 3.7}, "RPBE against r²SCAN+rVV10": {"on_each_member's_sign": {"agree": 4, "disagree": 0}, "on_each_pair's_order": {"agree": 6, "disagree": 0}, "mean_difference": 0.35, "mean_absolute_difference_as_percent_of_the_mean_size": 30.1, "mean_absolute_difference_in_changes_between_members_as_percent_of_their_mean_size": 28.8}}}, {"quantity": "the energy of the change, with the film polarised downwards, in eV for each atom or OH added, removed or replaced, against the gases' molecules", "methods_and_checks": ["Each is a shorted, periodic stack at 0 K, relaxed in r²SCAN+rVV10 in VASP from one domain, with interfaces that the learned potential PET-MAD proposed. The other methods are single points on that structure. The electrodes are strained onto the film, by amounts and in cells that can differ between members. An alloy is one ordered arrangement. A stack with an electrode of pure Fe, Co or Ni has collinear spin, and any other has no spin, even if it's magnetic. These energies have no measured values to be checked against. Faces of nearly the same energy can have very different barriers, and the search can miss a lower one. Between HfO₂, Hf₀.₅Zr₀.₅O₂ and ZrO₂ on one electrode, beyond the usual shift between those films, 30% of the barriers differed by over 0.25 eV (14% of their mean), and the worst by 2.5 eV, which can reverse the change on switching. So such a difference may come from the face that was found, and not from the film or electrode."], "members": [{"member": "1/3 N removed for each outermost cation", "note": "The film is reconstructed at the face that the polarisation points towards, which can move a barrier by several tenths of an eV. It has doubts on spin.", "r²SCAN+rVV10": 4.12, "PBEsol": 3.46, "LDA": 3.88, "RPBE": 3.2}, {"member": "1/3 N added for each outermost cation", "note": "The film is reconstructed at the face that the polarisation points towards, which can move a barrier by several tenths of an eV. It has doubts on spin.", "r²SCAN+rVV10": 0.29, "PBEsol": 0.75, "LDA": 0.44, "RPBE": 1.3}, {"member": "2/3 N added for each outermost cation", "note": "The film is reconstructed at the face that the polarisation points towards, which can move a barrier by several tenths of an eV. It has doubts on a distorted electrode and spin.", "r²SCAN+rVV10": -0.24, "PBEsol": 0.15, "LDA": 0.06, "RPBE": 0.01}, {"member": "1 N added for each outermost cation", "note": "The film is reconstructed at the face that the polarisation points towards, which can move a barrier by several tenths of an eV. It has doubts on a distorted electrode and spin.", "r²SCAN+rVV10": -0.88, "PBEsol": -0.28, "LDA": -0.45, "RPBE": -0.25}], "agreement": {"margin": 0.05, "all methods": {"on_each_member's_sign": {"agree": 3, "disagree": 1}, "on_each_pair's_order": {"agree": 6, "disagree": 0}}, "PBEsol against r²SCAN+rVV10": {"on_each_member's_sign": {"agree": 3, "disagree": 1}, "on_each_pair's_order": {"agree": 6, "disagree": 0}, "mean_difference": 0.197, "mean_absolute_difference_as_percent_of_the_mean_size": 38.2, "mean_absolute_difference_in_changes_between_members_as_percent_of_their_mean_size": 24.8}, "LDA against r²SCAN+rVV10": {"on_each_member's_sign": {"agree": 3, "disagree": 1}, "on_each_pair's_order": {"agree": 6, "disagree": 0}, "mean_difference": 0.16, "mean_absolute_difference_as_percent_of_the_mean_size": 20.3, "mean_absolute_difference_in_changes_between_members_as_percent_of_their_mean_size": 13.9}, "RPBE against r²SCAN+rVV10": {"on_each_member's_sign": {"agree": 3, "disagree": 0, "too_close_to_tell": 1}, "on_each_pair's_order": {"agree": 6, "disagree": 0}, "mean_difference": 0.243, "mean_absolute_difference_as_percent_of_the_mean_size": 50.8, "mean_absolute_difference_in_changes_between_members_as_percent_of_their_mean_size": 39.7}}}]}